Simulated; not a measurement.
{"formula": "NiIrGa", "space_group": "Cm", "property": "electric field gradients and quadrupole couplings", "method": {"name": "r²SCAN", "program": "our DFT code", "known_error": "These runs use our DFT code's usual PAW data, as the ground state did."}, "notes": ["The gradients are for atoms at rest. Vzz is the tensor's principal value of largest size. A coupling is the size of eQVzz/h, for the isotope's tabulated quadrupole moment Q (Stone, IAEA, INDC(NDS)-0833, 2021). A site's number counts its element's sites in the structure's order.", "Spin–orbit coupling is left out, which can move the gradients at and beside Ir. In our tests it moved some heavy elements' by next to nothing, and Bi's in Bi₂Se₃ by over half.", "The gradients are those of the magnetic state, whose order, uneven filling of the orbitals or slight distortion can give a site a gradient or an asymmetry that the structure's symmetry forbids. Where it makes a site's atoms differ, the largest is given. An NQR line leaves out the hyperfine field of that order, which would split it.", "The remaining notes are on the crystal's structure and ground state.", "r²SCAN can give a metal moments that are too large, or that the real one lacks, and can choose the wrong order."], "caution": "Some of these results are doubtful; see the notes after them.", "structure": {"cell": {"a": 7.732, "b": 3.908, "c": 5.193, "beta": 100.05}, "sites": [["Ni", "2a", 0, 0, 0], ["Ni", "2a", 0.3255, 0, 0.1586], ["Ir", "2a", 0.3437, 0, 0.6726], ["Ir", "2a", 0.6521, 0, 0.3326], ["Ga", "2a", 0.6758, 0, 0.8562], ["Ga", "2a", 0.9895, 0, 0.4793]], "relaxed_in": "r²SCAN", "starting_structure": "a calculated one from the Alexandria database"}, "values": {"sites": {"Ni1": {"Vzz_1e21_V_per_m2": -1.26, "asymmetry": 0.99, "isotope": "61Ni", "quadrupole_coupling_size_MHz": 4.93, "highest_NQR_line_MHz": 2.84}, "Ni2": {"Vzz_1e21_V_per_m2": 2.49, "asymmetry": 0.37, "isotope": "61Ni", "quadrupole_coupling_size_MHz": 9.77, "highest_NQR_line_MHz": 5.0}, "Ir1": {"Vzz_1e21_V_per_m2": 12.9, "asymmetry": 0.76, "Vzz_axis": "at 52° to its shortest bond (to Ga)", "isotope": "191Ir", "quadrupole_coupling_size_MHz": 255, "highest_NQR_line_MHz": 139}, "Ir2": {"Vzz_1e21_V_per_m2": 11.4, "asymmetry": 0.47, "Vzz_axis": "at 43° to its shortest bond (to Ga)", "isotope": "191Ir", "quadrupole_coupling_size_MHz": 226, "highest_NQR_line_MHz": 117}, "Ga1": {"Vzz_1e21_V_per_m2": 2.17, "asymmetry": 0.99, "isotope": "69Ga", "quadrupole_coupling_size_MHz": 8.97, "highest_NQR_line_MHz": 5.16}, "Ga2": {"Vzz_1e21_V_per_m2": 6.52, "asymmetry": 0.26, "isotope": "69Ga", "quadrupole_coupling_size_MHz": 27.0, "highest_NQR_line_MHz": 13.6}}}, "ground_state": {"method": "r²SCAN", "program": "our DFT code", "energy_above_hull_meV_per_atom": 23, "magnetic_order": "ferromagnetic"}, "notes_on_the_results": {"notes": ["By Löwdin's projections in our DFT code, Ir1's d orbitals hold 8.15 electrons, and dxy + dx²−y² − (dxz + dyz)/2 − dz² is −0.04, with z along the axis of Vzz; Ir2's d orbitals hold 8.14 electrons, and dxy + dx²−y² − (dxz + dyz)/2 − dz² is −0.02, with z along the axis of Vzz. These counts move charge from anions to cations, so they compare only between sites with like neighbours, and to about 0.03 electron. A positive imbalance makes Vzz more positive, but uneven p orbitals, which aren't counted, often outweigh it.", "The gradient at Ir1 and Ir2 is less sure than the known error says.", "The gradient at Ni1 and Ni2 is less sure than the known error says. In our repeats of gradients over 0.3 × 10²¹ V/m² that passed our other checks, our DFT code's and VASP's sizes differed by over a quarter at 17 of 48 sites of Ni, against 4% of the sites of most other elements.", "At Ni1, Ni2, Ga1 and Ga2, a coarser mesh of k-points may change the gradient by up to a quarter, or by 0.04 × 10²¹ V/m² where it is small.", "Where the asymmetry is near 1, Vzz's sign and axis say little.", "The remaining notes are on the crystal's structure and ground state.", "Another structure of this formula, one from Alexandria in space group C2/m, lies 6 meV per atom below the crystal."]}, "run_times": {"this_property": ["Our DFT code, r²SCAN single point with electric field gradients (6 atoms, 5,808 k-points, spin-polarised): 4.5 min on 16 vCPUs (Intel Xeon).", "Our DFT code, r²SCAN single point with electric field gradients on a coarser k-mesh as a check (6 atoms, 2,592 k-points, spin-polarised): 2.4 min on 16 vCPUs (Intel Xeon).", "Our DFT code, r²SCAN single point (6 atoms, 1,568 k-points, spin-polarised): 2.4 min on 16 vCPUs (Intel Xeon).", "Together these used 2.5 vCPU-hours."]}}